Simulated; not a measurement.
{"formula": "Ti6CoPd5", "space_group": "C2/m", "property": "plasma frequency and Fermi velocity", "method": {"name": "r²SCAN", "program": "The DFT code and BoltzTraP2 26.3.1", "known_error": "In our tests on 28 metals, its plasma frequencies missed the measured ones by 13% in the median and were mostly too high, most of all in the magnets Fe and FeSn, at 1.7 and 2.6 times the measured."}, "notes": ["BoltzTraP2 interpolated the bands from 9464 irreducible k-points. The sums over the Fermi surface are at 300 K, without spin–orbit coupling. The plasma frequency is Drude's, unscreened. All electrons are taken to have one mean free path λ, which isn't calculated. Correlations that make electrons heavier are left out.", "These are the figures of the magnetic order that is given, and can change much with that order.", "The remaining notes are on the crystal's structure and ground state.", "r²SCAN puts the magnetic metals Cr, Fe and Co too low in energy beside many of their compounds, so one that has been made can seem unstable, most of all where that element is among its competing phases.", "r²SCAN can give a metal moments that are too large, or that the real one lacks, and can choose the wrong order."], "caution": "The crystal's structure or ground state is in some doubt; see the notes after the results.", "values": {"plasma_frequency_eV": 2.21, "rms_fermi_velocity_1e5_m_per_s": 1.76, "resistivity_times_mean_free_path_1e-16_ohm_m2": 19.7, "lowest_plasma_frequency_eV": 1.57, "highest_plasma_frequency_eV": 2.72, "resistivity_times_mean_free_path_along_best_axis_1e-16_ohm_m2": 13.7, "resistivity_times_mean_free_path_along_worst_axis_1e-16_ohm_m2": 35.2}, "structure": {"cell": {"a": 13.801, "b": 5.797, "c": 4.623, "beta": 99.18}, "sites": [["Ti", "4g", 0, 0.2386, 0], ["Ti", "8j", 0.1552, 0.2412, 0.6981], ["Co", "2c", 0, 0, 0.5], ["Pd", "2d", 0, 0.5, 0.5], ["Pd", "4i", 0.1805, 0, 0.2218], ["Pd", "4i", 0.3253, 0, 0.7847]], "relaxed_in": "r²SCAN", "starting_structure": "a calculated one from the Alexandria database"}, "ground_state": {"method": "r²SCAN", "program": "dft", "energy_above_hull_meV_per_atom": 47, "magnetic_order": "antiferromagnetic", "kind_of_order_is_decided_in_this_method": false}, "notes_on_the_results": {"notes": ["The plasma frequency is 2.72 eV along b, 2.20 at 5° from c and 1.57 at 5° from the normal to the bc plane, with a root mean square of 2.21. On their own k-mesh, these sums have 0.92 states per eV and atom at the Fermi level.", "The resistivity times λ is 13.7 × 10⁻¹⁶ Ω m² along b, 19.8 along c and 35.2 normal to the bc plane, with a harmonic mean of 19.7.", "The remaining notes are on the crystal's structure and ground state.", "The magnetic order is undecided, since the lowest states are too close to rank with confidence."]}, "run_times": {"this_property": ["r²SCAN single point with band energies, 70 runs (24 atoms, 270 k-points, spin-polarised): from 51 s (bands at 64 k-points) to 7.4 min (bands at 244 k-points) on 16 vCPUs, summing to 3.2 h.", "BoltzTraP2, band interpolation and Boltzmann transport, 4 runs (24 atoms): from 7 s (32 bands, 64 irreducible k-points) to 16 s (34 bands, 1,240 irreducible k-points) on 4 vCPUs (AMD EPYC), summing to 39 s.", "BoltzTraP2, band interpolation and Boltzmann transport, 2 runs (24 atoms, 34 bands): 37 s (3,421 irreducible k-points) and 5.5 min (9,464 irreducible k-points) on 32 vCPUs (AMD EPYC).", "Together these used 54 vCPU-hours."]}}